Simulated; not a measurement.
{"formula": "RbFeBP2O8(OH)", "space_group": "P2_1/c", "property": "relaxed structure and formation energy", "method": {"name": "r²SCAN+U (U = 2.5 eV on Fe)", "program": "dft", "known_error": "On oxides and halides with a U in our tests, it missed measured formation enthalpies by 0.03 eV per atom and volumes by 1% on average. Its competing phases and elements may have used any of our builds. Put on one zero, their energies agreed within 0.13 meV per atom in nine of ten, but about one magnetic run in fifty ended in another state."}, "notes": ["The hull is built from a list of measured and predicted phases of these elements, in the same method. Most of those were relaxed by a learned potential and then loosely by DFT, which in a few left the potential's cell as it was.", "The energies of the metals with a U, and of O₂, F₂ and Cl₂, each have a shift that is fitted to measured formation enthalpies.", "A label such as P1 counts that element's sites, in the structure's order.", "Our list of phases has no other structure of this formula, so none was compared.", "In our tests on oxides, the gap in r²SCAN with a U missed measured ones by 0.5 eV on average, and was about as often too wide as too narrow.", "r²SCAN+U can choose the wrong magnetic order, or give one to a crystal that really has none."], "values": {"formation_energy_eV_per_atom": -2.333, "energy_above_hull_meV_per_atom": 0, "band_gap_eV": 3.06, "gap_is_direct": true, "least_direct_gap_eV": 3.06, "density_g_per_cm3": 3.19, "volume_Å3_per_atom": 12.46, "magnetic_order": "antiferromagnetic", "kind_of_order_is_decided_in_this_method": true, "net_moment_μB_per_formula_unit": 0.0, "dimensions_of_bonding": 3, "is_polar": false, "nearest_neighbours_Å": {"H–O": 0.96, "B–O": 1.46, "P–O": 1.52, "Fe–O": 1.95, "Rb–O": 2.93}, "neighbours": {"Rb": "10 O at 2.93 to 3.38 Å [2 more O at 3.76 to 3.78 Å]", "Fe": "6 O at 1.95 to 2.15 Å [FeO₆ octahedron, uneven bonds, angles 85 to 99°]", "H": "1 O at 0.96 Å, facing 1 O at 2.72 Å (O–H···O 119°)", "B": "4 O (2 at 1.46, 1 at 1.47 and 1 at 1.48 Å)", "P1 and P2": "4 O at 1.52 to 1.58 Å", "O1, O6 and O7": "1 P at 1.52 Å, 1 Fe at 1.97 to 2.02 Å (P–O–Fe 128 to 140°) and 1 Rb at 2.95 to 3.14 Å", "O2": "1 P at 1.52 Å, 1 Fe at 2.00 Å (P–O–Fe 136°) and 1 Rb at 3.38 Å", "O3": "1 P at 1.53 Å, 1 Fe at 1.95 Å (P–O–Fe 140°) and 2 Rb at 2.97 and 3.14 Å", "O4": "1 B at 1.46 Å, 1 P at 1.58 Å (B–O–P 123°) and 2 Rb at 3.10 and 3.32 Å", "O5": "1 H at 0.96 Å, 1 B at 1.48 Å, 1 Fe at 2.15 Å (B–O–Fe 118°) and 1 Rb at 3.16 Å", "O8": "1 B at 1.46 Å, 1 P at 1.56 Å (B–O–P 130°) and 1 Rb at 2.93 Å", "O9": "1 B at 1.47 Å and 1 P at 1.56 Å (B–O–P 134°)"}, "shortest_distances_of_other_pairs_Å": {"Rb–B": 3.28, "Rb–P": 3.67, "Rb–Fe": 3.93, "Rb–Rb": 3.94}, "lowest_mixture_of_other_formulas": [{"formula": "RbFeP2O7", "space_group": "P2_1/c", "share_of_atoms": 0.611, "formation_energy_eV_per_atom": -2.406, "structure_is_from": "the Materials Project"}, {"formula": "RbB5O7(OH)2·H2O", "space_group": "P2_1/c", "share_of_atoms": 0.222, "formation_energy_eV_per_atom": -2.219, "structure_is_by_analogy": true}, {"formula": "FePO4·H2O", "space_group": "C2/c", "share_of_atoms": 0.1, "formation_energy_eV_per_atom": -1.853, "structure_is_from": "the Materials Project"}, {"formula": "BPO4", "space_group": "I-4", "share_of_atoms": 0.067, "formation_energy_eV_per_atom": -2.579, "structure_is_from": "the Materials Project"}], "energy_above_that_mixture_meV_per_atom": -13}, "structure": {"cell": {"a": 9.43, "b": 8.342, "c": 9.721, "beta": 102.06}, "sites": [["Rb", "4e", 0.1917, 0.0996, 0.065], ["Fe", "4e", 0.2076, 0.6559, 0.9328], ["H", "4e", 0.4003, 0.0777, 0.5055], ["B", "4e", 0.3342, 0.0598, 0.6943], ["P", "4e", 0.075, 0.5613, 0.2079], ["P", "4e", 0.4207, 0.7401, 0.7185], ["O", "4e", 0.0748, 0.5116, 0.8072], ["O", "4e", 0.0905, 0.6648, 0.0826], ["O", "4e", 0.1066, 0.6529, 0.3477], ["O", "4e", 0.1892, 0.0792, 0.7238], ["O", "4e", 0.3139, 0.0509, 0.5389], ["O", "4e", 0.3473, 0.6292, 0.8061], ["O", "4e", 0.3641, 0.7185, 0.5619], ["O", "4e", 0.4128, 0.2058, 0.7464], ["O", "4e", 0.41, 0.582, 0.2634]], "relaxed_in": "r²SCAN+U (U = 2.5 eV on Fe)", "before_relaxation": {"source": "a calculated one from the Materials Project", "space_group": "P2_1/c", "cell": {"a": 9.522, "b": 8.498, "c": 9.837, "beta": 101.98}, "sites": [["Rb", "4e", 0.1948, 0.1005, 0.0645], ["Fe", "4e", 0.2062, 0.6572, 0.9309], ["H", "4e", 0.4008, 0.0787, 0.5059], ["B", "4e", 0.3364, 0.0575, 0.6938], ["P", "4e", 0.0762, 0.5621, 0.2072], ["P", "4e", 0.4207, 0.7408, 0.7167], ["O", "4e", 0.0729, 0.5116, 0.808], ["O", "4e", 0.0913, 0.6642, 0.0819], ["O", "4e", 0.1053, 0.6541, 0.3463], ["O", "4e", 0.1921, 0.0751, 0.7256], ["O", "4e", 0.3145, 0.0518, 0.5394], ["O", "4e", 0.3438, 0.6331, 0.803], ["O", "4e", 0.3651, 0.7201, 0.5603], ["O", "4e", 0.4138, 0.2027, 0.7471], ["O", "4e", 0.4142, 0.5825, 0.2613]]}}, "notes_on_the_results": {"notes": ["DFT reaches this structure both by itself and after a learned potential has taken the relaxation's first steps. No distortion of lower symmetry was looked for, except any that an order of spins or orbitals brings, so the crystal may be unstable against one.", "Through its 6 O, Fe shares corners with 1 B and 5 P. Through its 4 O, B shares corners with 1 Fe and 3 P. Through its 4 O, P1 shares corners with 3 Fe and 1 B. Through its 4 O, P2 shares corners with 2 Fe and 2 B. That count leaves out Rb.", "The formation energy is relative to bcc Rb, Fe's fitted energy, H₂ molecules, α-rhombohedral B, black P (measured enthalpies usually start from red P or else from white P, which lies higher) and O₂'s fitted energy.", "The relaxed crystal is itself among the listed phases, one from the Materials Project, and the Materials Project or the COD lists a sample in its space group.", "Occupations of the d shells' natural orbitals, out of 1 for each spin, with U = 2.5 eV on Fe: Fe, majority 1.00 × 2, 0.99 × 3 and minority 0.23, 0.21, 0.09 × 2, 0.07.", "The band gap is direct, at the zone-boundary point k = (0, 0.5, 0). The conduction bands are as low at the zone-boundary point k = (0, 0, 0.5), to within 0.01 eV. Here k is in the reciprocal axes of the conventional cell."]}, "run_times": {"relaxation_and_ground_state": ["The learned potential PET-OMat, first guess at the structure, which DFT may not use (60 atoms): 20 s on 4 vCPUs (AMD EPYC).", "r²SCAN+U single point, 22 runs: from 14 s (60 atoms, 18 k-points, spin-polarised, light settings) to 57 s (60 atoms, 54 k-points, spin-polarised) on 16 vCPUs, summing to 9.0 min.", "r²SCAN+U relaxation, 2 runs (60 atoms, spin-polarised): 38 s (8 k-points, 7 steps) and 55 s (18 k-points, 8 steps) on 16 vCPUs (AMD EPYC).", "r²SCAN+U single point with band energies, 2 runs (60 atoms, 54 k-points, spin-polarised): 77 s (bands at 51 k-points) and 3.0 min (bands at 70 k-points) on 16 vCPUs (AMD EPYC).", "Together these used 4.0 vCPU-hours."]}}